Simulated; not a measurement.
{"formula": "Ta2Nb", "space_group": "I4/mmm", "property": "plasma frequency and Fermi velocity", "method": {"name": "r²SCAN", "program": "The DFT code and BoltzTraP2 26.3.1", "known_error": "In our tests on 28 metals, its plasma frequencies missed the measured ones by 13% in the median and were mostly too high, most of all in the magnets Fe and FeSn, at 1.7 and 2.6 times the measured."}, "notes": ["BoltzTraP2 interpolated the bands from 840 irreducible k-points. The sums over the Fermi surface are at 300 K, without spin–orbit coupling. The plasma frequency is Drude's, unscreened. All electrons are taken to have one mean free path λ, which isn't calculated. Correlations that make electrons heavier are left out."], "caution": "The crystal's structure or ground state is in some doubt; see the notes after the results.", "values": {"plasma_frequency_eV": 8.13, "rms_fermi_velocity_1e5_m_per_s": 5.97, "resistivity_times_mean_free_path_1e-16_ohm_m2": 4.69, "lowest_plasma_frequency_eV": 7.4, "highest_plasma_frequency_eV": 8.48, "resistivity_times_mean_free_path_along_best_axis_1e-16_ohm_m2": 4.28, "resistivity_times_mean_free_path_along_worst_axis_1e-16_ohm_m2": 5.82}, "structure": {"cell": {"a": 3.302, "c": 9.921}, "sites": [["Ta", "4e", 0, 0, 0.3348], ["Nb", "2a", 0, 0, 0]], "relaxed_in": "r²SCAN", "starting_structure": "a calculated one from the Open Quantum Materials Database"}, "ground_state": {"method": "r²SCAN", "program": "dft", "energy_above_hull_meV_per_atom": 8, "magnetic_order": "none"}, "notes_on_the_results": {"notes": ["The plasma frequency is 8.48 eV in the ab plane and 7.40 along c, with a root mean square of 8.13. On their own k-mesh, these sums have 1.28 states per eV and atom at the Fermi level.", "The resistivity times λ is 4.28 × 10⁻¹⁶ Ω m² in the ab plane and 5.82 along c, with a harmonic mean of 4.69.", "The remaining notes are on the crystal's structure and ground state.", "Another structure of this formula, one from OQMD in space group P-3m1, lies 8 meV per atom below the crystal."]}, "run_times": {"this_property": ["r²SCAN single point with band energies, 5 runs (3 atoms, 800 k-points): from 7 s (bands at 153 k-points) to 13 s (bands at 840 k-points) on 4 vCPUs (AMD EPYC), summing to 52 s.", "BoltzTraP2, band interpolation and Boltzmann transport, 3 runs (3 atoms, 5 bands): from 14 s (153 irreducible k-points) to 19 s (840 irreducible k-points) on 4 vCPUs (AMD EPYC), summing to 49 s.", "Together these used 6.7 vCPU-minutes."]}}